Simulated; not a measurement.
{"series": "Substitutional Pd at the perfect screw dislocation (glide set) in diamond-cubic elements", "what_changes": "the host", "about": "These values are gathered from the members' own records, and the series may have further members that aren't given here. A pair of members is compared in the methods that have both. The methods disagree on it if two put it in opposite orders, each by more than any stated margin, and it's otherwise too close to tell if one is within that margin. Signs are counted likewise. A percentage is null where the mean size is within the margin. Agreement between methods doesn't show that they're right.", "quantities": [{"quantity": "the binding energy at the best place found, with the Fermi level at mid-gap unless a note says otherwise, in eV (positive for attraction)", "methods_and_checks": ["Plane-wave PAW DFT, on periodic arrays of dislocations 1 to 4 nm apart. r²SCAN relaxed the structures, and the other methods are single points. This kind of calculation missed its small check against measurements. In Si, r²SCAN binds neutral O 44% and neutral B 90% more strongly than measured, and neutral Au 53% more weakly, though measurements average over sites. A weaker check of sites, mostly against images of nitride alloys, passed with 9 of 10: in eight cases in GaN, AlN and diamond (four from one experiment) r²SCAN puts the solute on the observed side of the core, as its size alone would, and in GaN it picks the dislocation that gathers more Al, but not the one that gathers more Mg. Binding energies in other hosts, and the charge levels, are unchecked."], "members": [{"member": "Si", "r²SCAN": 1.71, "HSE06": 1.88, "dielectric-dependent r²SCAN hybrid": 1.8}, {"member": "Ge", "note": "Its Fermi level is 48% of the way up the gap. In r²SCAN the clean cell would itself take up charge at that Fermi level, so the neutral line isn't the true reference there. Its record lists other doubts.", "r²SCAN": 1.36, "HSE06": 1.56, "dielectric-dependent r²SCAN hybrid": 1.43}], "agreement": {"margin": 0.03, "all methods": {"on_each_member's_sign": {"agree": 2, "disagree": 0}, "on_each_pair's_order": {"agree": 1, "disagree": 0}}, "HSE06 against r²SCAN": {"on_each_member's_sign": {"agree": 2, "disagree": 0}, "on_each_pair's_order": {"agree": 1, "disagree": 0}, "mean_difference": 0.185, "mean_absolute_difference_as_percent_of_the_mean_size": 12.1, "mean_absolute_difference_in_changes_between_members_as_percent_of_their_mean_size": 8.6}, "dielectric-dependent r²SCAN hybrid against r²SCAN": {"on_each_member's_sign": {"agree": 2, "disagree": 0}, "on_each_pair's_order": {"agree": 1, "disagree": 0}, "mean_difference": 0.08, "mean_absolute_difference_as_percent_of_the_mean_size": 5.2, "mean_absolute_difference_in_changes_between_members_as_percent_of_their_mean_size": 5.7}}}]}